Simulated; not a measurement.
{"formula": "CaWO4", "space_group": "I4_1/a", "property": "relaxed structure and ground state", "method": {"name": "r²SCAN+D3", "program": "dft", "in_general": "The crystal is relaxed with density functional theory in a plane-wave PAW code, using r²SCAN+D3, with spin. That is r²SCAN, a meta-GGA functional, with the D3(BJ) correction for dispersion forces. DFT starts from a learned potential's guess (PET-MAD or PET-OMat) where that lies near the starting structure, and from the starting structure too where the guess goes far. A few collinear magnetic orders are tried wherever a moment survives, and the relaxation keeps the starting symmetry unless such an order lowers it. All this is at 0 K, for perfectly ordered crystals, without zero-point energy, spin–orbit coupling or a Hubbard U. D3 adds an attraction between pairs of atoms, whose strength goes by their elements and their numbers of neighbours. It is used with Becke–Johnson damping and without its three-body term. D4 has one, but its pair terms differ too, since they depend on charges and have other fitted numbers. In the binding between layers, chains or molecules, that difference outweighed the triples in about half of 38 crystals that we compared. For some elements the pairs' strength can change abruptly with the number of neighbours, which put steps of up to 75 meV per atom in the energies of their measured crystals as we scaled the cells. Such steps turned up with Cr, Mn, Fe, Co, Ni, Ge, Mo, Tc, Ru, Pd, In, Sn, W, Re, Tl and Pb, though seldom with some of them."}, "notes": ["The dispersion term of r²SCAN+D3 can change abruptly with an atom's number of neighbours. As we scaled measured crystals' cells, this put steps of up to 8 meV per atom in the energies of some with W. We didn't check this crystal or its elements' references for such a step. One could make its cell and energy wrong."], "structure": {"origin_choice": 2, "cell": {"a": 5.221, "c": 11.277}, "sites": [["Ca", "4a", 0, 0.25, 0.125], ["W", "4b", 0, 0.25, 0.625], ["O", "16f", 0.1554, 0.0086, 0.7114]], "relaxed_in": "r²SCAN+D3", "starting_structure": "a measured one from the Crystallography Open Database", "before_relaxation": {"space_group": "I4_1/a", "origin_choice": 2, "cell": {"a": 5.243, "c": 11.374}, "sites": [["Ca", "4a", 0, 0.25, 0.125], ["W", "4b", 0, 0.25, 0.625], ["O", "16f", 0.1488, 0.0038, 0.7159]]}}, "values": {"volume_Å3_per_atom": 12.81, "density_g_per_cm3": 6.22, "formation_energy_eV_per_atom": -2.897, "band_gap_eV": 4.59, "least_direct_gap_eV": 4.59, "magnetic_order": "none"}, "measured": ["Measured at an unlisted temperature: a = 5.243 Å and c = 11.374 Å (Hazen et al., Journal of Physics and Chemistry of Solids, 1985; COD 9009627). The relaxed volume is 1.7% smaller. In the measured cell, the relaxed fractional coordinates put every atom within 0.07 Å of its measured place."], "notes_on_the_results": {"notes": ["Relaxed CaWO₄: space group I4_1/a, 12 atoms in the primitive cell, 12.81 Å³ per atom, 6.22 g/cm³", "Neighbours: Ca has 8 O (4 at 2.43 and 4 at 2.45 Å) [CaO₈ triangular dodecahedron]. W has 4 O at 1.79 Å [WO₄ tetrahedron, angles 107 to 114°]. O has 1 W at 1.79 Å and 2 Ca at 2.43 and 2.45 Å. The shortest Ca–W distance is 3.69 Å, Ca–Ca 3.84 Å and W–W 3.84 Å.", "Formation energy: −2.897 eV per atom, from fcc Ca (space group Fm-3m), bcc W (space group Im-3m) and O₂ molecules.", "Magnetism: no moments survive from a start with parallel spins.", "Band gap (r²SCAN+D3): 4.59 eV, direct, at Γ."]}, "run_times": {"this_calculation": ["r²SCAN+D3 single point, 2 runs (12 atoms): 5 s (245 k-points) and 16 s (75 k-points, spin-polarised) on 4 vCPUs (Intel Xeon).", "r²SCAN+D3 relaxation (12 atoms, 75 k-points, 5 steps): 40 s on 4 vCPUs (Intel Xeon).", "r²SCAN+D3 single point with band energies, 2 runs (12 atoms, 75 k-points): 3 s (bands at 3 k-points) and 12 s (bands at 80 k-points) on 4 vCPUs (Intel Xeon).", "s-dftd3, D3 dispersion energies at several volumes (12 atoms): 1 s on 4 vCPUs (AMD EPYC).", "Together these used 5.1 vCPU-minutes."]}}